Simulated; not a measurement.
{"formula": "Li2CdSiS4", "space_group": "Pmn2_1", "property": "point defect", "of": {"defect": "F on S's site", "site": ["S", "4b", 0.223, 0.8282, 0.8825]}, "method": {"name": "r²SCAN supercell at one k-point, searched from several starting structures in PBEsol, corrected for its size, and set against HSE06's band edges", "program": "VASP 6.6.1, with our DFT code for the band edges and the permittivity, and pydefect 0.10.1 for the correction"}, "notes": ["The remaining notes are on the crystal's structure and ground state.", "The gap in r²SCAN is typically 20 to 30% too narrow, by our tests."], "caution": "Some of these results are doubtful; see the notes after them.", "structure": {"cell": {"a": 7.662, "b": 6.801, "c": 6.342}, "sites": [["Li", "4b", 0.2457, 0.1702, 0], ["Cd", "2a", 0, 0.3554, 0.4998], ["Si", "2a", 0, 0.6756, 1.0006], ["S", "2a", 0, 0.3761, 0.903], ["S", "2a", 0, 0.6947, 0.3361], ["S", "4b", 0.223, 0.8282, 0.8825]], "relaxed_in": "r²SCAN", "starting_structure": "a calculated one from the Open Quantum Materials Database"}, "values": {"host_band_gap_eV": 3.87, "stable_charges": [1, -1], "transition_levels": [{"charges": "+1/-1", "above_valence_band_eV": 2.65, "below_conduction_band_eV": 1.21}], "formation_energy_with_fermi_level_at_valence_band_top_eV": {"+1": -1.0, "-1": 4.31}, "formation_energy_with_fermi_level_in_mid_gap_eV": 0.93, "growth_for_these_energies": {"favours_the_defect": "most", "chemical_potentials_from_elements_at_0_K_eV": {"F": -4.44, "S": -1.24}, "in_equilibrium_with": ["elemental Si", "solid CdS from the Materials Project", "solid LiF from the Materials Project", "solid Li₂SiF₆ from the Materials Project"]}}, "ground_state": {"method": "r²SCAN", "program": "our DFT code", "energy_above_hull_meV_per_atom": 0, "magnetic_order": "none"}, "notes_on_the_results": {"notes": ["Charges from +1 to −1 were calculated, in a supercell of 64 atoms whose images lie 12.0 Å apart. There, at one mean-value k-point, away from Γ, VASP relaxed 14 defect structures with PBEsol, and then, with r²SCAN, the best at each charge that the defect held. A relaxation stops, often at its first step in the second functional, once it is predicted to gain under 4 meV more in the first or 8 meV in the second, and that gain is counted. One that runs out of steps may have up to 50 meV left. The size correction (after Kumagai and Oba) uses a static permittivity of 6.3 to 8.1 by axis. Of three sites it is on the one that is lowest at a charge of +1, by 0.06 and 0.14 eV in PBEsol. Its other charges were started only there, and on another site its levels may differ.", "Aligned by the mean electrostatic potential, HSE06's valence-band top lies 0.46 eV below r²SCAN's, and its conduction-band bottom 0.17 eV above r²SCAN's, whose gap is 3.23 eV with the supercell's settings. Unless it is said below, a deep level stays put while those edges move, so its depth changes by that edge's shift.", "The level (+1/−1) takes more than one electron at once (negative U), and there the charge 0 lies 0.19 eV higher with its electron self-trapped (and its self-interaction taken out).", "At a charge of +1, it has 1 Si at 1.66 Å and 1 Li at 2.55 Å, where S had 1 Si at 2.14 Å, 2 Li at 2.44 Å and 1 Cd at 2.57 Å (of which 1 Li is now 2.83 Å away and 1 Cd is now 3.69 Å away), and lies 0.6 Å off the site, and one Cd atom has moved 0.8 Å away from the defect's site. At a charge of −1, it has 2 Li at 1.84 Å and 1 Cd at 2.22 Å, where S had 1 Si at 2.14 Å, 2 Li at 2.44 Å and 1 Cd at 2.57 Å (of which 1 Si is now 3.95 Å away), and lies 1.0 Å off the site, and one S atom has moved 1.5 Å towards the defect's site.", "The following capture's numbers are only for information, and aren't settled, since one of its two states is never stable. At a charge of 0 the defect can capture a hole from the valence-band top, which frees 2.85 eV. The atoms then move, by 10.0 amu^½ Å in mass-weighted distance, and give 2.02 eV to phonons, so the emission peaks at 0.83 eV. Of that relaxation, 0.18 eV is the correction for the cell's size, mostly for the ions' polarisation beyond it. The motion and its forces are only those within the cell. By the forces that set off that motion, the phonons' mean energy is 25 meV, and so the Huang–Rhys factor is 80. That makes the band 0.53 eV wide at half its height in the cold, and 0.79 eV at 300 K. The two states' parabolas cross 0.08 eV up, which is the classical barrier to capture without light. Any error in HSE06's gap passes into these energies. This capture is at the level (+1/0), 2.85 eV above the valence-band top and 1.02 eV below the conduction-band bottom. That isn't among the levels above, since the state at a charge of 0 misses being stable by 0.19 eV where it comes nearest. In that state the electron traps itself. 37% of its orbital is on one Si, with 43% in all on three S nearby. The Si's bond to F, of 1.66 Å, lengthens by 1.43 Å, and its 3 bonds to S, of 2.10 Å, lengthen by 0.03 Å. The Si moves 0.36 Å relative to those neighbours. A bond breaks between one F and one Si, which part from 1.66 to 3.10 Å.", "With the Fermi level at the valence-band top, the formation energy is 1.85 eV at a charge of 0. By these runs that charge is never stable.", "F₂ is taken as no richer than at 1000 K and 1 bar, and all else is at 0 K. With the Fermi level less than 1.00 eV above the valence-band top its energy is below zero, so it would form until it had pushed the Fermi level back.", "Only the nearest neighbours are listed, so longer bonds may be left out. HSE06 often makes so wide a gap too narrow, by a few tenths of an eV or, in the widest, by over 2 eV, so levels may lie further from one edge or both than is given, and one just inside the true gap may be missed. The edges' error also passes into the formation energies of charged states, and of those with a shallow or localised carrier."], "on_the_method": {"known_error": "Twenty donors' levels were 0.15 eV from measured ones on average, but the seven deeper than 0.1 eV were 0.4 off and the worst 1.4; formation energies were 0.5 eV off for Schottky and Frenkel pairs, nearly all in halides, and a like calculation of neutral oxygen vacancies was 0.8 eV off."}}, "run_times": {"this_property": ["Our DFT code, r²SCAN single point (16 atoms, 36 k-points): 9 s on 4 vCPUs (AMD EPYC 9R45).", "Our DFT code, HSE06 single point with band energies (16 atoms, 3×3×3 k-mesh, bands at 2 k-points): 56 s on 16 vCPUs (AMD EPYC).", "Our DFT code, r²SCAN single point with band energies (16 atoms, 64 k-points, bands at 4 k-points): 23 s on 4 vCPUs (AMD EPYC).", "Our DFT code, r²SCAN DFPT Γ-point phonons, permittivity and Born charges with their ground state (16 atoms, 36 k-points, further k-points of its own for the field's response): 6 s on one H100 GPU.", "pydefect, finite-size charge corrections, 17 runs: 2 to 3 s each on 4 vCPUs, summing to 39 s.", "Its runs, timed or not, include those on the perfect crystal, and any on an element, but not those behind its hull of competing phases."]}}